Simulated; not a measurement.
{"formula": "Zr2SnC", "space_group": "P6_3/mmc", "property": "relaxed structure and ground state", "method": {"name": "PBEsol", "program": "dft", "in_general": "The crystal is relaxed with density functional theory in a plane-wave PAW code, using PBEsol, a GGA functional, with spin. DFT starts from a learned potential's guess (PET-MAD or PET-OMat) where that lies near the starting structure, and from the starting structure too where the guess goes far. A few collinear magnetic orders are tried wherever a moment survives, and the relaxation keeps the starting symmetry unless such an order lowers it. All this is at 0 K, for perfectly ordered crystals, without zero-point energy, spin–orbit coupling, a Hubbard U or long-range dispersion forces."}, "values": {"volume_Å3_per_atom": 17.59, "density_g_per_cm3": 7.39, "formation_energy_eV_per_atom": -0.882, "band_gap_eV": 0.0, "magnetic_order": "none"}, "structure": {"cell": {"a": 3.335, "c": 14.605}, "sites": [["Zr", "4f", "1/3", "2/3", 0.5852], ["Sn", "2c", "1/3", "2/3", 0.25], ["C", "2a", 0, 0, 0]], "relaxed_in": "PBEsol", "starting_structure": "a calculated one from the Materials Project", "before_relaxation": {"space_group": "P6_3/mmc", "cell": {"a": 3.377, "c": 14.655}, "sites": [["Zr", "4f", "1/3", "2/3", 0.5849], ["Sn", "2c", "1/3", "2/3", 0.25], ["C", "2a", 0, 0, 0]]}}, "notes_on_the_results": {"notes": ["Relaxed Zr₂SnC: space group P6_3/mmc, 8 atoms in the primitive cell, 17.59 Å³ per atom, 7.39 g/cm³", "Neighbours: Zr has 3 C at 2.29 Å, 3 Sn at 3.08 Å and 9 Zr (3 at 3.15 and 6 at 3.34 Å). Sn has 6 Zr at 3.08 Å and 6 Sn at 3.34 Å [anticuboctahedron]. C has 6 Zr at 2.29 Å [CZr₆ octahedron, angles 87 to 93°].", "Formation energy: −0.882 eV per atom, from hcp Zr (space group P6_3/mmc), white Sn (space group I4_1/amd; PBEsol puts this form 26 meV per atom lower than grey Sn) and graphite (space group P6_3/mmc).", "Magnetism: no moments. No lower state came from starting with parallel spins.", "Band gap (PBEsol): none, so it is a metal. The density of states at the Fermi level, averaged over about 0.1 eV, is 0.43 per eV per atom."]}, "run_times": {"this_calculation": ["PBEsol single point, 5 runs (8 atoms): from 7 s (363 k-points, light settings) to 16 s (900 k-points) on 4 vCPUs (Intel Xeon), summing to 51 s.", "PBEsol relaxation, 2 runs (8 atoms): 13 s (363 k-points, 6 steps) and 22 s (900 k-points, 4 steps) on 4 vCPUs (Intel Xeon).", "PBEsol single point with band energies (8 atoms, 432 k-points, bands at 150 k-points): 21 s on 4 vCPUs (Intel Xeon).", "Together these used 7.1 vCPU-minutes."]}}